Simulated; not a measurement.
{"property": "energy of a planar fault in a random alloy", "host": "Ag", "host_structure": "fcc", "alloy": "Ag(1−x)Sn(x) at x = 0.083", "fault": "intrinsic stacking fault on (1 1 1)", "series": ["The intrinsic stacking fault on (1 1 1) in fcc Ag(1−x)Sn(x)", "The intrinsic stacking fault on (1 1 1) in fcc Ag with a guest on a twelfth of the sites of Ag"], "definition": "The energy is the excess over the same cell before it slips, for each unit of area. It's the mean over six planes, each slipped in turn, with no atoms changing places, and so with no segregation. The alloy is taken as random, in the host's structure, and needn't be stable so. A negative energy means that the faulted alloy lies below the perfect one.", "method": "r²SCAN in our DFT code, with plane waves and PAW, in a leaning periodic cell of 72 atoms with no vacuum, and one fault in its 14 Å. The cell is a special quasirandom one of our own making, with as many guests in each plane, annealed so that their pairs, and the changes in those on slipping, are near a random alloy's. Its volume and atoms were relaxed. After each slip the atoms and the cell's height relaxed again. The plane waves faded out smoothly about a cutoff of 420 eV, with Gaussian smearing of 0.2 eV, and energies are taken to zero width. It was relaxed on 3×3×2 k-points, and its energy is on 6×6×4. Our DFT code's search for lower electronic states ran on each final structure, on the coarser mesh, and included magnetic ones. PBEsol and RPBE repeated every slip as single points on r²SCAN's structures, at 330 and 330 eV. The structures were scaled by 0.988 for PBEsol and 1.026 for RPBE, which brings the pure host to that functional's own volume. As one of a random few per cent, r²SCAN's single points were repeated in VASP 6.6.1, at 520 eV and from our DFT code's moments, on the coarser mesh and with our DFT code's change to the finer one added. There is no spin–orbit coupling, and no vibration or temperature. r²SCAN took 3 such cells, from different seeds, and the energy is their mean. The other methods took the first alone, and add r²SCAN's change from that to the mean. The details below are the first's.", "known_errors": "The changes from the pure host missed their check against six measured alloys, of Cu, Ag, Ni and Ge. All fell, as measured, but five fell too far, and the median error was 91% (19 mJ/m²). In Cu that can take the energy below zero, where the measured ones stay positive. The one semiconductor was GeSi, whose measured change is within its own error. Real alloys needn't be random. Denser k-meshes moved three metallic alloys' energies by about 2 mJ/m² or less, which is up to a third of a small one. Six pure metals in this short cell were within 3 mJ/m² of their own records, which is 16% for Ag. Dilute cells from different seeds can be alike, and then understate the error. ", "fault_energy_mJ_per_m2": {"r2SCAN": 1.9, "PBEsol": -3.6, "RPBE": 1.4, "r2SCAN in VASP": 1.6}, "agreement": "A method is within 3 of zero, so the sign is unsure. They span 5.5, or 259% of their mean size.", "by_cell_r2SCAN_mJ_per_m2": [1.9, 1.8, 2.0], "by_slip_mJ_per_m2": {"r2SCAN": [-4.0, -26.1, 2.9, 29.4, 7.1, 1.8], "PBEsol": [-10.2, -36.4, -1.3, 30.2, 0.6, -4.6], "RPBE": [-2.6, -18.8, 1.8, 21.1, 4.3, 2.3], "r2SCAN in VASP": [-4.4, -26.6, 2.7, 29.3, 6.8, 1.4]}, "standard_deviation_of_single_slips_r2SCAN_mJ_per_m2": 17.9, "at_the_fault_r2SCAN": {"on_the_coarser_mesh_mJ_per_m2": 3.6, "expansion_along_the_normal_ang": 0.02, "bonds_across_a_plane": {"Ag–Ag": {"count": 30.3, "mean_ang": 2.934}, "Ag–Sn": {"count": 5.3, "mean_ang": 2.956}, "Sn–Sn": {"count": 0.3, "mean_ang": 3.082}}}, "before_the_slip_r2SCAN": {"a_ang": 4.147, "a_over_the_host's": 1.0101, "bonds_in_the_cell": {"Ag–Ag": {"count": 362.0, "mean_ang": 2.926}, "Ag–Sn": {"count": 68.0, "mean_ang": 2.965}, "Sn–Sn": {"count": 2.0, "mean_ang": 3.074}}, "mean_bader_charges_e": {"Ag": -0.02, "Sn": 0.26}, "cell_ang": [[8.796, -5.078, 0.0], [0.0, 10.157, 0.0], [0.0, 0.0, 14.364]], "atoms_ang": ["Ag 1.471 0.912 1.233", "Ag 2.930 3.407 1.210", "Ag 4.400 0.864 1.222", "Ag 5.815 3.408 1.189", "Ag 7.287 0.824 1.176", "Sn -0.030 8.567 1.095", "Ag 1.493 5.905 1.182", "Ag 2.965 -1.702 1.210", "Ag 4.399 5.932 1.204", "Ag 5.861 -1.691 1.207", "Ag 7.291 -4.171 1.199", "Ag -0.007 3.392 1.192", "Ag 2.932 1.693 3.591", "Ag 4.390 4.233 3.594", "Ag 5.819 1.693 3.591", "Ag 7.280 4.274 3.607", "Sn -0.016 6.771 3.591", "Ag 1.493 -0.815 3.608", "Ag 2.963 6.771 3.591", "Ag 4.390 -0.848 3.588", "Ag 5.846 -3.386 3.591", "Ag 7.280 -0.888 3.575", "Ag -0.015 1.693 3.591", "Ag 1.493 4.200 3.574", "Ag -0.007 -0.007 5.990", "Ag 1.471 2.474 5.949", "Ag 2.930 -0.021 5.972", "Ag 4.400 2.522 5.960", "Ag 5.815 -0.023 5.993", "Ag 7.287 2.562 6.006", "Sn -0.030 4.976 6.087", "Ag 1.493 7.637 6.000", "Ag 2.965 5.088 5.972", "Ag 4.399 -2.547 5.978", "Ag 5.861 5.076 5.975", "Ag 7.291 -2.600 5.983", "Ag 1.459 0.808 8.365", "Sn 2.959 3.362 8.411", "Ag 4.414 0.804 8.374", "Ag 5.890 3.393 8.368", "Ag 7.289 0.842 8.396", "Ag 0.006 8.486 8.356", "Ag 1.503 5.949 8.389", "Ag 2.952 -1.697 8.357", "Ag 4.430 5.946 8.379", "Ag 5.865 -1.716 8.387", "Ag 7.326 -4.253 8.377", "Ag -0.026 3.309 8.439", "Ag 2.940 1.693 10.773", "Ag 4.439 4.253 10.811", "Ag 5.841 1.693 10.773", "Ag 7.321 4.259 10.762", "Sn 0.009 6.771 10.773", "Ag 1.481 -0.831 10.732", "Ag 2.996 6.771 10.773", "Ag 4.439 -0.867 10.735", "Ag 5.889 -3.386 10.773", "Ag 7.321 -0.874 10.784", "Ag -0.010 1.693 10.773", "Ag 1.481 4.216 10.814", "Ag -0.026 0.077 13.107", "Ag 1.459 2.577 13.181", "Sn 2.959 0.024 13.135", "Ag 4.414 2.582 13.172", "Ag 5.890 -0.007 13.178", "Ag 7.289 2.543 13.151", "Ag 0.006 5.057 13.190", "Ag 1.503 7.593 13.157", "Ag 2.952 5.082 13.189", "Ag 4.430 -2.561 13.167", "Ag 5.865 5.101 13.159", "Ag 7.326 -2.519 13.169"]}, "run_times": ["r²SCAN relaxation of the perfect crystal, in our DFT code (1 atoms): 11 s on 8 vCPUs (AMD EPYC).", "r²SCAN relaxation and single point of the perfect alloy, in our DFT code, 3 runs (72 atoms): 751 to 1,039 s each on 16 vCPUs (AMD EPYC).", "r²SCAN relaxation and single point of the alloy, slipped on one plane, in our DFT code, 18 runs (72 atoms): 521 to 1,031 s each on 16 vCPUs (AMD EPYC).", "PBEsol search for the perfect crystal's volume, in our DFT code (1 atoms): 5 s on 8 vCPUs (AMD EPYC).", "PBEsol single points on r²SCAN's structures, in our DFT code, 7 runs (72 atoms): 147 to 189 s each on 16 vCPUs (AMD EPYC).", "RPBE search for the perfect crystal's volume, in our DFT code (1 atoms): 6 s on 8 vCPUs (AMD EPYC).", "RPBE single points on r²SCAN's structures, in our DFT code, 7 runs (72 atoms): 131 to 284 s each on 16 vCPUs (AMD EPYC)."]}